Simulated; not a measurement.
{"material": "amorphous SiO₂/largely crystalline HfO₂ with an oxide layer of 75% P and 25% Pr", "family": "dipole layers between amorphous silica and largely crystalline hafnia", "design": {"dopant": "P", "codopant": "Pr", "share": 25}, "added_cations_1e14_per_cm2": {"P": 5.44, "Pr": 1.81}, "method": "Learned potentials made this structure. NEP89 quenched the two films, and PET-MAD relaxed them, and then, with every mass set to 25 u, melted the middle of the stack at 5000 K, held it at 3200 K for 4.5 ps, cooled it to 1400 K in 9 ps and then to 100 K, and relaxed it. r²SCAN in our DFT code at 500 eV (PAW, Γ point, dipole correction) then relaxed it for up to 12 steps, towards 0.12 eV/Å. Atoms tagged 0 stayed where the potentials put them, and those tagged 2 moved as one body. The undoped stacks' and crystalline oxides' values were calculated beforehand in our DFT code, with the same PAW files. A threshold shift is the vacuum step of a blank, which is the same stack with a layer of HfO₂, less this stack's. The learned potential is poor for open 4f shells, so it melted La in place of Pr, and only the DFT relaxation tells the two apart. There Pr is trivalent, with its 4f electrons held in the core, so their levels are left out of the gap. In trials with P alone, no chain of bonds joined the silica to the hafnia in 3 of 16 cells. The shift of such a cell is that of two separate faces with the oxide between them, and not of a bonded gate stack.", "check_against_measurements": "This method missed its check: for six elements, differences between mean shifts were 0.32 V off, where 0.25 was allowed and predicting no change gives 0.44. That supports a large change's direction, and not its size. The other quantities are unchecked. No measured shift was compared for P. No measured shift was compared for Pr.", "limits": "There is no silicon channel, gate metal or fixed charge, and the layer was put at the interface by hand. The potentials have no explicit long-range electrostatics. PET-MAD's energies favour large dipoles more than r²SCAN's do, so it probably exaggerates differences between layers. The slab's free faces can set its gap. The melt's height is fixed by an assumed volume for each oxide, which the added thickness mostly repeats.", "note": "This is one small glass. Its step scatters from glass to glass by 0.6 to 1.2 V, depending on the layer, so only the mean of many is a prediction. A state's shares are as our DFT code divides it among the atoms, and another division would give other shares.", "caution": "Some of these results are doubtful; see the notes after them.", "zero_of_the_shifts": "The blank only adds HfO₂ to HfO₂, which should shift nothing, yet its vacuum step lies 0.26 ± 0.05 V from that of the stack with no layer, for an unknown cause. So the zero of these shifts is unsure by about that much, and those from the blank were mostly more negative than the measured ones.", "threshold_shift_of_all_cells_V": {"mean": -0.481, "standard_error": 0.098, "cells": 127, "mean_from_the_stack_with_no_layer": -0.208}, "r2SCAN": {"vacuum_step_hafnia_less_silica_eV": -1.366, "slab_gap_eV": 4.129, "highest_filled_state_shares": {"O": 0.96, "Si": 0.0, "Hf": 0.01, "P": 0.01, "Pr": 0.01}, "lowest_empty_state_shares": {"O": 0.38, "Si": 0.0, "Hf": 0.61, "P": 0.01, "Pr": 0.0}, "threshold_shift_V": 0.071, "largest_force_left_eV_per_angstrom": 0.92, "dopants": {"P": {"effective_coordination_number": 3.95, "oxygen_bond_angstrom": 1.537, "share_of_its_oxygens_on_Si": 0.04, "share_of_its_oxygens_on_Hf": 0.71}, "Pr": {"effective_coordination_number": 5.1, "oxygen_bond_angstrom": 2.366, "share_of_its_oxygens_on_Si": 0.18, "share_of_its_oxygens_on_Hf": 0.27}}, "Si_O_Si_bridges": 48, "oxygens_on_one_Si": 1, "O_O_bonds": 0}, "structure_from_the_learned_potentials": {"cell_angstrom": [10.5, 10.5, 30.0], "elements": "O O Si O O O O Si O O O Si O O O Si O Si Si O O O O O O O Si O Si Si O O O Si O O Si O Si O Si O O O O Si O O Si O Si O O O O Si O O Si O O Si Si O O Si Si O Si Si O O O O Hf O O O O O O O O O Hf Hf O Hf Hf O O Hf O Hf O O O Hf O Hf Hf O O O O O O Hf Hf O O O Hf Hf O O Hf O Hf O O Hf O O O Hf O O O O Hf Hf O Hf O O O Hf O O O O Hf Hf O O O P P O O O O O P O O O O O P P O O O Pr P O O Pr", "tags": "10001001100001100100101100100110101011111001100111110011100001001111001122121112221222121112211211212121222122111212121122221221111222112111212111111111111111111111111111", "positions_angstrom": [[6.431, 8.975, 9.842], [10.329, 9.98, 5.381], [3.38, 1.358, 6.084], [6.757, 5.049, 8.278], [0.659, 9.424, 9.948], [6.169, 8.656, 5.581], [4.841, 9.188, 7.763], [3.603, 9.196, 11.731], [5.454, 5.336, 12.683], [3.032, 5.545, 5.156], [8.821, 7.913, 5.457], [7.364, 7.682, 6.124], [7.902, 3.769, 6.309], [8.528, 7.275, 10.089], [3.515, 1.937, 10.441], [0.332, 0.782, 6.199], [10.494, 8.426, 7.489], [4.326, 2.033, 9.042], [10.331, 9.633, 8.578], [9.469, 2.91, 8.305], [9.112, 4.017, 10.593], [4.723, 3.605, 8.905], [5.399, 6.131, 10.248], [5.474, 0.866, 9.199], [10.488, 4.592, 6.601], [1.016, 7.548, 5.19], [10.253, 3.46, 9.6], [3.54, 8.05, 5.818], [9.413, 3.357, 6.744], [5.619, 6.725, 11.799], [10.162, 3.084, 12.764], [0.295, 0.471, 7.803], [0.574, 2.332, 10.433], [10.304, 8.426, 5.859], [4.52, 7.894, 12.132], [1.853, 0.997, 5.764], [0.515, 9.394, 11.563], [7.112, 7.32, 12.164], [3.685, 1.735, 12.042], [7.574, 3.682, 12.893], [0.662, 1.988, 12.028], [9.912, 2.078, 5.877], [6.963, 6.157, 5.82], [6.389, 3.802, 10.72], [0.813, 4.601, 9.079], [3.625, 4.202, 5.922], [1.872, 6.428, 7.321], [2.011, 8.924, 12.097], [7.798, 8.411, 9.175], [3.849, 9.422, 10.14], [5.787, 4.693, 9.518], [0.237, 0.399, 12.173], [3.558, 1.579, 7.691], [3.666, 2.724, 5.232], [3.665, 0.33, 18.803], [5.149, 9.76, 9.228], [4.899, 2.707, 12.641], [4.324, 0.111, 5.617], [2.386, 6.914, 5.838], [5.187, 4.408, 6.289], [7.48, 7.823, 7.724], [8.694, 7.179, 11.723], [4.714, 9.126, 6.162], [2.556, 3.998, 7.145], [9.844, 8.338, 12.041], [9.008, 4.136, 12.211], [6.044, 3.855, 12.3], [4.056, 9.124, 17.203], [6.7, 4.818, 6.666], [1.29, 4.928, 7.557], [9.213, 5.766, 12.386], [8.772, 9.7, 9.018], [6.443, 5.776, 24.78], [1.192, 8.53, 23.019], [6.876, 6.675, 17.61], [1.184, 5.802, 22.828], [8.002, 0.017, 16.027], [10.328, 4.378, 17.671], [7.863, 7.531, 19.128], [4.696, 8.532, 23.008], [4.695, 0.557, 22.823], [6.443, 0.526, 24.775], [10.496, 6.641, 18.611], [2.94, 5.778, 24.774], [9.945, 9.65, 23.317], [8.191, 1.813, 24.412], [3.23, 4.6, 21.18], [8.191, 7.062, 24.41], [1.131, 0.567, 20.58], [2.56, 2.186, 20.72], [9.845, 4.686, 21.089], [4.692, 1.815, 24.406], [4.691, 3.281, 23.017], [4.808, 0.196, 20.656], [6.452, 4.612, 21.229], [9.942, 8.215, 24.844], [9.838, 7.294, 20.905], [8.258, 0.776, 20.772], [6.44, 8.217, 24.831], [4.843, 6.584, 20.771], [4.692, 7.067, 24.401], [8.6, 5.969, 16.905], [6.44, 2.967, 24.841], [5.652, 1.949, 20.371], [1.188, 3.278, 23.017], [9.94, 5.773, 24.78], [8.198, 8.527, 23.019], [9.6, 8.658, 19.269], [9.938, 4.397, 23.31], [9.939, 2.965, 24.837], [6.515, 7.243, 21.396], [8.066, 4.74, 19.208], [8.013, 6.121, 20.758], [2.939, 4.398, 23.31], [1.088, 9.358, 19.247], [2.946, 8.217, 24.831], [2.972, 8.555, 18.946], [9.946, 0.525, 24.789], [9.768, 3.44, 19.439], [2.633, 7.033, 20.343], [2.94, 2.966, 24.837], [2.945, 9.65, 23.306], [8.198, 0.551, 22.832], [4.694, 5.802, 22.824], [3.222, 5.205, 15.846], [1.191, 1.814, 24.409], [2.947, 0.526, 24.773], [4.324, 0.969, 16.353], [2.864, 10.015, 21.169], [8.486, 10.38, 18.97], [6.228, 3.624, 19.421], [6.442, 4.398, 23.311], [8.189, 3.274, 23.017], [1.189, 7.064, 24.408], [9.858, 9.92, 21.091], [5.133, 6.598, 16.505], [8.19, 5.801, 22.828], [0.912, 6.1, 20.691], [2.84, 7.029, 17.561], [10.032, 1.941, 20.872], [1.188, 0.555, 22.828], [5.598, 5.747, 19.06], [6.449, 9.65, 23.306], [7.633, 1.262, 17.571], [3.835, 3.569, 19.013], [6.609, 10.048, 21.204], [0.816, 1.607, 18.728], [10.102, 5.828, 17.288], [8.468, 9.047, 16.033], [1.515, 2.535, 16.52], [2.194, 2.138, 12.607], [7.996, 2.319, 19.406], [7.215, 8.224, 16.347], [9.525, 8.765, 17.174], [3.61, 6.637, 16.227], [9.238, 8.717, 14.772], [4.69, 8.508, 19.939], [0.902, 0.14, 16.597], [5.983, 0.075, 18.05], [1.416, 4.203, 19.668], [4.544, 0.028, 17.507], [2.77, 3.567, 20.125], [3.99, 0.158, 12.402], [9.579, 1.908, 17.108], [3.132, 7.591, 15.139], [1.01, 8.52, 15.551], [0.594, 1.512, 17.168], [0.414, 6.357, 16.134], [6.31, 2.848, 17.49], [3.711, 3.19, 16.635]]}, "structure_after_r2SCAN": {"cell_angstrom": [10.5, 10.5, 30.0], "elements": "O O Si O O O O Si O O O Si O O O Si O Si Si O O O O O O O Si O Si Si O O O Si O O Si O Si O Si O O O O Si O O Si O Si O O O O Si O O Si O O Si Si O O Si Si O Si Si O O O O Hf O O O O O O O O O Hf Hf O Hf Hf O O Hf O Hf O O O Hf O Hf Hf O O O O O O Hf Hf O O O Hf Hf O O Hf O Hf O O Hf O O O Hf O O O O Hf Hf O Hf O O O Hf O O O O Hf Hf O O O P P O O O O O P O O O O O P P O O O Pr P O O Pr", "tags": "10001001100001100100101100100110101011111001100111110011100001001111001122121112221222121112211211212121222122111212121122221221111222112111212111111111111111111111111111", "positions_angstrom": [[6.446, 8.979, 9.831], [10.329, 9.98, 5.381], [3.38, 1.358, 6.084], [6.757, 5.049, 8.278], [0.627, 9.388, 9.954], [6.169, 8.656, 5.581], [4.841, 9.188, 7.763], [3.622, 9.148, 11.717], [5.323, 5.205, 12.651], [3.032, 5.545, 5.156], [8.821, 7.913, 5.457], [7.364, 7.682, 6.124], [7.902, 3.769, 6.309], [8.647, 7.488, 10.224], [3.505, 1.913, 10.415], [0.332, 0.782, 6.199], [10.494, 8.426, 7.489], [4.34, 2.029, 9.027], [10.331, 9.633, 8.578], [9.469, 2.91, 8.305], [9.118, 3.962, 10.599], [4.723, 3.605, 8.905], [5.157, 6.025, 10.191], [5.474, 0.855, 9.2], [10.488, 4.592, 6.601], [1.016, 7.548, 5.19], [10.274, 3.457, 9.601], [3.54, 8.05, 5.818], [9.413, 3.357, 6.744], [5.443, 6.574, 11.737], [10.22, 3.074, 12.756], [0.295, 0.471, 7.803], [0.657, 2.364, 10.429], [10.304, 8.426, 5.859], [4.451, 7.81, 12.135], [1.853, 0.997, 5.764], [0.563, 9.405, 11.568], [6.963, 7.039, 11.876], [3.755, 1.66, 11.989], [7.604, 3.72, 12.876], [0.705, 1.984, 12.017], [9.912, 2.078, 5.877], [6.963, 6.157, 5.82], [6.417, 3.81, 10.7], [0.81, 4.612, 9.071], [3.625, 4.202, 5.922], [1.872, 6.428, 7.321], [2.041, 8.95, 12.087], [7.826, 8.439, 9.181], [3.866, 9.383, 10.131], [5.774, 4.676, 9.505], [0.244, 0.414, 12.121], [3.558, 1.579, 7.691], [3.666, 2.724, 5.232], [2.73, -0.738, 17.739], [5.159, 9.747, 9.228], [4.985, 2.582, 12.594], [4.324, 0.111, 5.617], [2.386, 6.914, 5.838], [5.187, 4.408, 6.289], [7.48, 7.823, 7.724], [8.613, 7.215, 11.884], [4.714, 9.126, 6.162], [2.556, 3.998, 7.145], [9.997, 8.302, 12.201], [9.062, 4.132, 12.217], [6.073, 3.803, 12.281], [2.962, 8.009, 16.163], [6.7, 4.818, 6.666], [1.29, 4.928, 7.557], [9.328, 5.764, 12.321], [8.756, 9.747, 8.928], [5.439, 4.635, 23.684], [0.189, 7.389, 21.923], [5.952, 5.467, 16.558], [0.18, 4.662, 21.732], [7.002, -1.156, 14.887], [9.387, 3.239, 16.603], [6.873, 6.411, 18.046], [3.693, 7.391, 21.911], [3.691, -0.584, 21.726], [5.439, -0.615, 23.679], [9.528, 5.507, 17.552], [1.936, 4.637, 23.678], [8.942, 8.509, 22.221], [7.187, 0.672, 23.316], [2.284, 3.441, 20.074], [7.188, 5.921, 23.313], [0.086, -0.553, 19.498], [1.564, 1.043, 19.632], [8.83, 3.558, 19.972], [3.689, 0.674, 23.31], [3.688, 2.14, 21.921], [3.827, -0.97, 19.586], [5.495, 3.426, 20.14], [8.939, 7.074, 23.748], [8.837, 6.172, 19.839], [7.152, -0.304, 19.665], [5.437, 7.076, 23.735], [3.834, 5.449, 19.686], [3.688, 5.926, 23.305], [7.695, 4.849, 15.807], [5.436, 1.826, 23.745], [4.891, 0.719, 19.332], [0.185, 2.137, 21.92], [8.936, 4.632, 23.684], [7.195, 7.386, 21.923], [8.584, 7.556, 18.214], [8.934, 3.256, 22.213], [8.935, 1.824, 23.741], [5.509, 6.086, 20.323], [7.034, 3.656, 18.052], [7.012, 4.99, 19.67], [1.935, 3.257, 22.213], [0.058, 8.278, 18.161], [1.942, 7.076, 23.734], [1.951, 7.454, 17.94], [8.942, -0.616, 23.692], [8.801, 2.288, 18.335], [1.628, 5.914, 19.311], [1.936, 1.825, 23.74], [1.942, 8.509, 22.21], [7.194, -0.59, 21.735], [3.69, 4.661, 21.728], [2.348, 4.068, 14.935], [0.187, 0.673, 23.312], [1.943, -0.615, 23.677], [3.327, -0.227, 15.22], [1.846, 8.863, 20.061], [7.452, 9.271, 17.876], [5.259, 2.474, 18.323], [5.439, 3.258, 22.215], [7.185, 2.133, 21.921], [0.186, 5.923, 23.312], [8.808, 8.806, 20.002], [4.194, 5.548, 15.535], [7.186, 4.66, 21.732], [-0.098, 4.968, 19.595], [1.86, 5.909, 16.562], [8.997, 0.812, 19.796], [0.184, -0.586, 21.732], [4.614, 4.597, 18.017], [5.445, 8.509, 22.21], [6.627, 0.123, 16.429], [2.854, 2.374, 17.916], [5.61, 8.854, 20.127], [-0.254, 0.548, 17.616], [9.181, 4.691, 16.212], [7.51, 7.903, 14.982], [0.496, 1.41, 15.387], [2.264, 2.029, 12.651], [7.04, 1.22, 18.229], [6.31, 7.011, 15.219], [8.573, 7.65, 16.086], [2.675, 5.514, 15.251], [8.344, 7.632, 13.729], [3.693, 7.392, 18.878], [-0.1, -0.974, 15.513], [4.996, -1.112, 16.885], [0.445, 3.069, 18.598], [3.533, -1.113, 16.413], [1.792, 2.416, 19.028], [4.08, 0.102, 12.362], [8.552, 0.768, 15.916], [2.215, 6.411, 14.114], [0.15, 7.402, 14.477], [-0.435, 0.404, 16.041], [-0.478, 5.237, 15.097], [5.28, 1.702, 16.392], [2.69, 1.978, 15.527]]}, "notes_on_the_results": {"known_limit": "Where our DFT code holds a lanthanide's 4f shell in the core, it uses pslibrary's PAW files with an added f projector. That projector was set by agreement with VASP, so a repeat in VASP isn't wholly independent. "}, "run_times": ["melt and quench of 2 cells with the learned potential PET-MAD, 64 runs (170 atoms): 2,153 to 7,219 s each on 4 vCPUs (AMD EPYC, Intel Xeon).", "r²SCAN relaxation in our DFT code, 128 runs (170 atoms): 154 to 1,458 s each on 16 vCPUs (AMD EPYC, Intel Xeon).", "HSE06 single point in our DFT code, 4 runs (170 atoms): 589 to 889 s each on 16 vCPUs (AMD EPYC, Intel Xeon)."]}